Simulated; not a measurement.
{"material": "amorphous SiO₂/largely crystalline HfO₂ with an oxide layer of 75% Ti and 25% Sn", "family": "dipole layers between amorphous silica and largely crystalline hafnia", "design": {"dopant": "Sn", "codopant": "Ti", "share": 75}, "added_cations_1e14_per_cm2": {"Sn": 1.81, "Ti": 5.44}, "method": "Learned potentials made this structure. NEP89 quenched the two films, and PET-MAD relaxed them, and then, with every mass set to 25 u, melted the middle of the stack at 5000 K, held it at 3200 K for 4.5 ps, cooled it to 1400 K in 9 ps and then to 100 K, and relaxed it. r²SCAN at 500 eV (PAW, Γ point, dipole correction) then relaxed it for up to 12 steps, towards 0.12 eV/Å. Atoms tagged 0 stayed where the potentials put them, and those tagged 2 moved as one body. The undoped stacks' and crystalline oxides' values were calculated beforehand in the DFT code, with the same PAW files. A threshold shift is the vacuum step of a blank, which is the same stack with a layer of HfO₂, less this stack's.", "check_against_measurements": "This method missed its check: for six elements, differences between mean shifts were 0.32 V off, where 0.25 was allowed and predicting no change gives 0.44. That supports a large change's direction, and not its size. The other quantities are unchecked. No measured shift was compared for Sn. Measured with Ti alone, in other stacks: about +0.25 V for 1 nm of its oxide (Maeng et al., Applied Physics Letters 96, 082905, 2010).", "limits": "There is no silicon channel, gate metal or fixed charge, and the layer was put at the interface by hand. The potentials have no explicit long-range electrostatics. PET-MAD's energies favour large dipoles more than r²SCAN's do, so it probably exaggerates differences between layers. The slab's free faces can set its gap. The melt's height is fixed by an assumed volume for each oxide, which the added thickness mostly repeats.", "note": "This is one small glass. Its step scatters from glass to glass by 0.6 to 1.2 V, depending on the layer, so only the mean of many is a prediction. A state's shares are as the DFT code divides it among the atoms, and another division would give other shares.", "zero_of_the_shifts": "The blank only adds HfO₂ to HfO₂, which should shift nothing, yet its vacuum step lies 0.26 ± 0.05 V from that of the stack with no layer, for an unknown cause. So the zero of these shifts is unsure by about that much, and those from the blank were mostly more negative than the measured ones. This layer's mean shift is negative from the blank and positive from the stack with no layer, so the calculation doesn't show which way it moves a threshold.", "threshold_shift_of_all_cells_V": {"mean": -0.15, "standard_error": 0.065, "cells": 123, "mean_from_the_stack_with_no_layer": 0.126}, "r2SCAN": {"vacuum_step_hafnia_less_silica_eV": -1.841, "slab_gap_eV": 3.223, "highest_filled_state_shares": {"O": 0.96, "Si": 0.0, "Hf": 0.04, "Ti": 0.0, "Sn": 0.0}, "lowest_empty_state_shares": {"O": 0.24, "Si": 0.01, "Hf": 0.03, "Ti": 0.7, "Sn": 0.03}, "threshold_shift_V": 0.297, "largest_force_left_eV_per_angstrom": 0.072, "dopants": {"Sn": {"effective_coordination_number": 4.92, "oxygen_bond_angstrom": 2.052, "share_of_its_oxygens_on_Si": 0.4, "share_of_its_oxygens_on_Hf": 0.5}, "Ti": {"effective_coordination_number": 4.29, "oxygen_bond_angstrom": 1.853, "share_of_its_oxygens_on_Si": 0.48, "share_of_its_oxygens_on_Hf": 0.39}}, "Si_O_Si_bridges": 39, "oxygens_on_one_Si": 18, "O_O_bonds": 0}, "structure_from_the_learned_potentials": {"cell_angstrom": [10.5, 10.5, 29.0], "elements": "O Si Si Si O O O Si O O O O O O O Si O O Si Si O O Si O O Si O O Si O Si O Si O Si O O O Si O O O O O Si Si O O O Si O O O O Si O O Si O O O O O Si O Si O Si Si Si O O O O O Hf O Hf O O Hf Hf Hf Hf Hf O O O Hf O O O O Hf O Hf O O O O O O O O O O O O O Hf O Hf Hf O Hf Hf O O O O Hf Hf O O O Hf O O Hf O Hf Hf Hf O O O Hf O O O O Hf O O Ti O O Ti Ti O Sn O O O Sn O O O Ti O O O O Ti Ti O O O", "tags": "111010100110101011000100100011101000011111101111011010101000010100111010111121111111212121222221221212221222122122211111211122211122221122122121111111111111111111111111", "positions_angstrom": [[9.786, 7.983, 10.797], [6.68, 9.908, 10.281], [5.332, 8.347, 15.249], [6.634, 8.382, 7.412], [8.707, 2.307, 12.323], [3.826, 2.789, 8.727], [7.41, 8.959, 11.395], [9.465, 2.589, 8.18], [0.504, 2.255, 7.716], [8.164, 5.671, 13.69], [5.159, 10.217, 10.736], [0.215, 10.23, 7.674], [3.801, 1.964, 11.202], [9.564, 5.928, 5.993], [5.422, 0.997, 13.085], [0.152, 10.073, 6.038], [0.592, 5.841, 10.145], [5.811, 5.706, 11.215], [8.408, 1.641, 5.743], [4.251, 2.934, 7.188], [5.741, 6.997, 7.414], [1.016, 9.74, 15.727], [5.97, 5.375, 7.335], [7.142, 5.053, 6.271], [8.357, 5.934, 10.106], [5.689, 0.572, 6.005], [8.088, 7.968, 6.869], [10.138, 7.206, 8.303], [1.341, 4.773, 11.074], [6.626, 3.025, 14.984], [6.966, 5.058, 10.266], [8.391, 1.663, 7.378], [3.126, 8.769, 13.033], [6.766, 9.087, 8.854], [2.854, 0.858, 6.051], [1.548, 0.157, 5.379], [4.211, 0.313, 5.335], [1.729, 1.118, 9.798], [4.415, 0.623, 11.884], [5.821, 9.772, 15.821], [4.832, 7.122, 16.299], [9.025, 8.141, 13.389], [1.863, 3.583, 10.156], [4.683, 4.481, 6.888], [8.952, 8.817, 11.879], [3.519, 2.485, 16.297], [8.921, 7.382, 15.745], [9.364, 2.406, 9.763], [3.076, 2.492, 6.126], [8.134, 2.243, 10.81], [3.159, 10.26, 12.438], [6.43, 4.784, 8.771], [9.625, 10.254, 12.079], [9.149, 4.119, 7.784], [8.08, 7.151, 14.324], [2.651, 0.53, 7.661], [1.631, 8.311, 13.4], [9.586, 7.378, 6.77], [9.504, 0.503, 5.345], [8.792, 3.213, 5.344], [6.974, 1.133, 5.155], [2.874, 1.293, 15.394], [6.045, 9.573, 6.5], [2.844, 2.342, 9.957], [5.433, 1.809, 7.042], [8.686, 4.574, 6.29], [0.237, 4.257, 12.122], [1.304, 0.798, 15.375], [9.783, 6.7, 9.812], [1.196, 0.878, 8.295], [7.409, 0.868, 10.332], [10.424, 8.464, 5.872], [6.701, 2.617, 18.363], [5.007, 10.283, 20.008], [1.621, 2.621, 20.134], [0.576, 7.885, 14.986], [10.216, 1.255, 22.03], [3.238, 4.009, 19.629], [5.086, 7.819, 20.124], [8.468, 5.195, 19.353], [5.04, 1.183, 18.585], [10.234, 4.16, 19.745], [10.153, 9.109, 19.724], [6.833, 9.108, 19.724], [6.716, 5.034, 23.419], [1.544, 5.19, 19.881], [4.967, 8.986, 23.783], [4.936, 5.176, 19.956], [4.967, 7.618, 22.313], [3.317, 5.384, 17.915], [3.211, 3.784, 21.833], [6.715, 6.502, 22.024], [10.219, 3.784, 21.836], [10.215, 5.033, 23.422], [3.214, 1.255, 22.028], [8.467, 1.298, 18.694], [4.963, 3.737, 23.783], [1.468, 8.983, 23.785], [6.189, 4.971, 17.753], [10.215, 6.503, 22.028], [4.852, 2.603, 20.093], [1.468, 3.736, 23.795], [1.465, 0.926, 23.845], [8.465, 0.929, 23.844], [8.462, 10.375, 20.133], [8.462, 6.181, 23.842], [6.723, 3.782, 21.836], [4.967, 0.927, 23.837], [8.489, 2.283, 16.752], [4.966, 2.368, 22.312], [6.723, 9.031, 21.83], [1.374, 1.244, 18.595], [1.465, 7.618, 22.31], [1.464, 6.18, 23.843], [8.466, 7.62, 22.311], [1.571, 6.6, 18.36], [3.883, 7.791, 11.967], [1.417, 10.316, 20.021], [8.402, 2.74, 20.231], [3.199, 0.228, 18.273], [10.216, 10.28, 23.416], [3.197, 9.264, 19.75], [3.24, 7.85, 18.338], [5.037, 1.861, 16.503], [3.217, 6.504, 22.028], [6.718, 10.283, 23.415], [10.218, 9.032, 21.829], [10.223, 7.608, 18.144], [6.692, 4.102, 19.715], [8.498, 7.889, 20.219], [1.465, 2.371, 22.319], [8.468, 2.372, 22.317], [3.215, 10.279, 23.414], [8.471, 3.738, 23.794], [10.194, 2.612, 18.542], [0.19, 4.953, 17.738], [3.214, 5.032, 23.42], [6.719, 1.254, 22.025], [6.787, 0.116, 18.256], [4.967, 6.18, 23.845], [8.469, 8.986, 23.786], [4.998, 6.634, 18.426], [3.215, 9.031, 21.828], [1.413, 7.824, 20.113], [9.4, 1.007, 13.371], [1.896, 6.798, 16.128], [7.205, 3.55, 10.786], [3.456, 5.801, 15.726], [9.813, 4.753, 13.599], [3.399, 3.943, 15.647], [8.571, 6.5, 17.68], [4.035, 5.916, 14.046], [0.797, 1.826, 16.567], [8.114, 0.495, 14.492], [6.228, 1.012, 14.87], [0.3, 6.044, 14.176], [0.608, 1.142, 13.977], [2.726, 5.342, 11.707], [7.03, 3.572, 16.619], [6.553, 7.661, 14.404], [10.128, 0.091, 18.276], [10.064, 3.445, 14.851], [8.451, 4.796, 16.537], [4.268, 6.07, 12.202], [9.993, 3.408, 16.636], [4.024, 8.689, 14.381], [6.9, 7.587, 18.168], [3.113, 2.668, 17.926]]}, "structure_after_r2SCAN": {"cell_angstrom": [10.5, 10.5, 29.0], "elements": "O Si Si Si O O O Si O O O O O O O Si O O Si Si O O Si O O Si O O Si O Si O Si O Si O O O Si O O O O O Si Si O O O Si O O O O Si O O Si O O O O O Si O Si O Si Si Si O O O O O Hf O Hf O O Hf Hf Hf Hf Hf O O O Hf O O O O Hf O Hf O O O O O O O O O O O O O Hf O Hf Hf O Hf Hf O O O O Hf Hf O O O Hf O O Hf O Hf Hf Hf O O O Hf O O O O Hf O O Ti O O Ti Ti O Sn O O O Sn O O O Ti O O O O Ti Ti O O O", "tags": "111010100110101011000100100011101000011111101111011010101000010100111010111121111111212121222221221212221222122122211111211122211122221122122121111111111111111111111111", "positions_angstrom": [[9.922, 7.843, 10.831], [6.768, 9.85, 10.303], [5.558, 8.23, 15.248], [6.634, 8.382, 7.412], [8.834, 2.212, 12.322], [3.826, 2.789, 8.727], [7.56, 8.894, 11.368], [9.465, 2.589, 8.18], [0.504, 2.255, 7.716], [8.379, 5.589, 13.756], [5.261, 10.118, 10.814], [0.215, 10.23, 7.674], [3.889, 1.852, 11.187], [9.564, 5.928, 5.993], [5.554, 0.977, 13.099], [0.152, 10.073, 6.038], [0.66, 5.714, 10.027], [5.932, 5.666, 11.232], [8.408, 1.641, 5.743], [4.251, 2.934, 7.188], [5.741, 6.997, 7.414], [1.355, 9.633, 15.794], [5.97, 5.375, 7.335], [7.142, 5.053, 6.271], [8.428, 5.86, 10.083], [5.689, 0.572, 6.005], [8.088, 7.968, 6.869], [10.138, 7.206, 8.303], [1.418, 4.736, 11.044], [6.945, 2.878, 14.977], [7.042, 4.994, 10.246], [8.391, 1.663, 7.378], [3.292, 8.678, 13.086], [6.766, 9.087, 8.854], [2.854, 0.858, 6.051], [1.548, 0.157, 5.379], [4.211, 0.313, 5.335], [1.755, 1.056, 9.801], [4.523, 0.554, 11.928], [6.037, 9.664, 15.809], [5.107, 6.976, 16.288], [9.187, 8.078, 13.375], [1.92, 3.468, 10.247], [4.683, 4.481, 6.888], [9.097, 8.736, 11.868], [3.822, 2.356, 16.288], [9.154, 7.318, 15.766], [9.414, 2.376, 9.76], [3.076, 2.492, 6.126], [8.211, 2.187, 10.828], [3.296, 10.194, 12.553], [6.43, 4.784, 8.771], [9.794, 10.172, 12.019], [9.149, 4.119, 7.784], [8.309, 7.087, 14.342], [2.651, 0.53, 7.661], [1.815, 8.187, 13.483], [9.586, 7.378, 6.77], [9.504, 0.503, 5.345], [8.792, 3.213, 5.344], [6.974, 1.133, 5.155], [3.152, 1.199, 15.358], [6.045, 9.573, 6.5], [2.902, 2.25, 9.968], [5.433, 1.809, 7.042], [8.686, 4.574, 6.29], [0.33, 4.302, 12.143], [1.587, 0.675, 15.352], [9.855, 6.614, 9.784], [1.196, 0.878, 8.295], [7.479, 0.816, 10.356], [10.424, 8.464, 5.872], [7.037, 2.428, 18.354], [5.355, 10.115, 20.004], [1.956, 2.437, 20.128], [0.834, 7.776, 15.116], [10.56, 1.072, 22.018], [3.563, 3.838, 19.627], [5.426, 7.647, 20.114], [8.788, 5.014, 19.333], [5.392, 0.998, 18.57], [10.561, 3.98, 19.744], [10.494, 8.946, 19.708], [7.17, 8.925, 19.711], [7.06, 4.851, 23.406], [1.868, 5.01, 19.892], [5.312, 8.803, 23.771], [5.264, 5.004, 19.964], [5.312, 7.435, 22.301], [3.629, 5.215, 17.936], [3.556, 3.6, 21.821], [7.06, 6.318, 22.012], [10.564, 3.6, 21.824], [10.56, 4.849, 23.409], [3.558, 1.071, 22.015], [8.804, 1.123, 18.682], [5.307, 3.554, 23.771], [1.813, 8.799, 23.772], [6.481, 4.771, 17.752], [10.559, 6.319, 22.016], [5.19, 2.425, 20.072], [1.812, 3.553, 23.783], [1.809, 0.742, 23.833], [8.81, 0.746, 23.832], [8.801, 10.198, 20.12], [8.807, 5.997, 23.83], [7.067, 3.598, 21.823], [5.311, 0.744, 23.825], [8.816, 2.133, 16.746], [5.311, 2.185, 22.3], [7.068, 8.848, 21.818], [1.708, 1.077, 18.579], [1.81, 7.434, 22.298], [1.809, 5.996, 23.83], [8.811, 7.436, 22.298], [1.909, 6.425, 18.374], [4.02, 7.747, 11.963], [1.754, 10.148, 20.005], [8.739, 2.562, 20.221], [3.545, 0.068, 18.273], [10.56, 10.096, 23.404], [3.539, 9.106, 19.74], [3.576, 7.683, 18.348], [5.333, 1.713, 16.49], [3.562, 6.32, 22.016], [7.063, 10.1, 23.402], [10.562, 8.849, 21.817], [10.558, 7.457, 18.092], [7.006, 3.913, 19.704], [8.848, 7.706, 20.194], [1.81, 2.187, 22.307], [8.812, 2.189, 22.305], [3.559, 10.096, 23.402], [8.815, 3.554, 23.782], [10.522, 2.445, 18.54], [0.51, 4.793, 17.741], [3.559, 4.848, 23.407], [7.064, 1.07, 22.013], [7.129, -0.076, 18.245], [5.312, 5.996, 23.833], [8.814, 8.803, 23.774], [5.317, 6.45, 18.424], [3.56, 8.848, 21.816], [1.738, 7.652, 20.102], [9.613, 0.909, 13.321], [2.202, 6.677, 16.176], [7.27, 3.489, 10.781], [3.736, 5.676, 15.703], [10.015, 4.684, 13.697], [3.739, 3.82, 15.644], [8.898, 6.345, 17.678], [4.197, 5.828, 14.0], [1.101, 1.697, 16.556], [8.324, 0.345, 14.423], [6.456, 0.888, 14.829], [0.521, 5.94, 14.322], [0.826, 0.964, 13.979], [2.796, 5.352, 11.645], [7.356, 3.407, 16.612], [6.771, 7.561, 14.401], [10.464, -0.074, 18.267], [10.351, 3.289, 14.846], [8.767, 4.659, 16.528], [4.368, 6.016, 12.15], [10.324, 3.259, 16.628], [4.232, 8.552, 14.403], [7.22, 7.396, 18.163], [3.4, 2.518, 17.905]]}, "run_times": ["melt and quench of 2 cells with the learned potential PET-MAD, 64 runs (168 atoms): 2,200 to 5,316 s each on 4 vCPUs (AMD EPYC, Intel Xeon).", "r²SCAN relaxation, 128 runs (168 atoms): 105 to 1,274 s each on 16 vCPUs (AMD EPYC, Intel Xeon).", "HSE06 single point, 4 runs (168 atoms): 670 to 1,073 s each on 16 vCPUs (AMD EPYC, Intel Xeon)."]}